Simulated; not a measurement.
{"formula": "LiCr(PO4)(OH)", "space_group": "P-1", "property": "Bader charges", "method": {"name": "r²SCAN+U (U = 1 eV on Cr), with Bader's analysis of the density", "program": "our DFT code", "known_error": "In our tests on over 100 crystals, our DFT code's and VASP's mean charges of an element differed by 0.01 e in the median, and by about 0.3 e at most, in perchlorates, where our DFT code's match a calculation with all the electrons."}, "notes": ["Sites are numbered by element in the order of the structure's list, and are given only where an element's atoms differ by 0.05 e or more.", "A Bader charge is not an oxidation state: in a salt it's usually smaller, and in an alloy it also counts how the atoms share the space.", "Our own script averages the atoms' charges, and gives any maximum of the density on a bond between two like atoms of a non-metal or metalloid to those atoms.", "The remaining notes are on the crystal's structure and ground state.", "In our tests on oxides, the gap in r²SCAN with a U missed measured ones by 0.5 eV on average, and was about as often too wide as too narrow.", "r²SCAN+U can choose the wrong magnetic order, or give one to a crystal that really has none."], "caution": "The crystal's structure or ground state is in some doubt; see the notes after the results.", "values": {"mean_charges_e": {"Li": 0.91, "Cr": 1.97, "H": 0.61, "P": 3.89, "O": -1.48}, "charges_of_unlike_sites_e": {"O1": -1.54, "O2": -1.27, "O3": -1.52, "O4": -1.52, "O5": -1.53}, "mean_basin_volumes_Å3": {"Li": 3.1, "Cr": 7.7, "H": 1.7, "P": 2.7, "O": 14.0}}, "structure": {"cell": {"a": 5.085, "b": 5.311, "c": 7.214, "alpha": 106.65, "beta": 109.19, "gamma": 97.69}, "sites": [["Li", "2i", 0.2549, 0.6066, 0.1767], ["Cr", "1a", 0, 0, 0], ["Cr", "1b", 0, 0, 0.5], ["H", "2i", 0.3553, 0.0694, 0.3469], ["P", "2i", 0.3227, 0.6385, 0.7684], ["O", "2i", 0.1108, 0.6597, 0.8818], ["O", "2i", 0.1587, 0.954, 0.2768], ["O", "2i", 0.2661, 0.7879, 0.6122], ["O", "2i", 0.3109, 0.3387, 0.6631], ["O", "2i", 0.3675, 0.244, 0.0669]], "relaxed_in": "r²SCAN+U (U = 1 eV on Cr)", "starting_structure": "a calculated one from the Materials Project"}, "ground_state": {"method": "r²SCAN+U", "program": "our DFT code", "energy_above_hull_meV_per_atom": 0, "magnetic_order": "ferromagnetic", "kind_of_order_is_decided_in_this_method": false}, "notes_on_the_results": {"notes": ["The remaining notes are on the crystal's structure and ground state.", "The magnetic order is undecided, since the lowest states are too close to rank with confidence.", "The gap depends on the order: in r²SCAN+U and on the same k-points, another state, with opposed spins and no net moment, has a gap that is 0.27 eV wider."]}, "run_times": {"this_property": ["Our DFT code, r²SCAN+U single point with Bader charges (18 atoms, 280 k-points, spin-polarised): 20 s on 16 vCPUs (AMD EPYC)."]}}